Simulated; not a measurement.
{"formula": "CuAl", "space_group": "C2/m", "property": "core-level shift in X-ray photoemission", "of": {"line": "Al 2p", "reference": "aluminium, in space group 225"}, "method": {"name": "r²SCAN without spin–orbit coupling, with a core electron lifted to the Fermi level on one atom in a supercell of 40 atoms, and the valence electrons relaxed (ΔSCF). Our own script subtracts the reference crystal's result", "program": "VASP 6.6.1", "known_error": "In our tests on 43 lines of metals it missed the measured shifts by 0.3 eV on average, and Pd's and Pt's in intermetallics were about 0.6 too high."}, "notes": ["The sites of Al are numbered as the structure lists them, and a value without a site is the mean over its atoms.", "A positive shift is a higher binding energy than the reference's. The initial-state part is from the level's depth in the ground state, and the screening part is positive where the hole is screened less well than in the reference. Satellites, vibrations and surfaces are left out.", "The level's depth is from the crystal's own cell, and the screening part from two runs of the supercell with the same settings, with the hole and without. There the hole's atom is a species of its own, and the others may have softer PAW files.", "The reference was calculated at its measured structure."], "values": {"binding_energy_from_the_fermi_level_eV": 72.79, "binding_energy_shift_eV": 0.09, "initial_state_part_eV": -0.1, "screening_part_eV": 0.19, "binding_energy_from_the_fermi_level_by_site_eV": {"Al1": 72.68, "Al2": 72.82, "Al3": 72.81}, "binding_energy_shift_by_site_eV": {"Al1": -0.02, "Al2": 0.12, "Al3": 0.11}, "initial_state_part_by_site_eV": {"Al1": -0.19, "Al2": -0.04, "Al3": -0.11}, "screening_part_by_site_eV": {"Al1": 0.17, "Al2": 0.16, "Al3": 0.22}, "counted_from": "the Fermi level", "reference_counted_from": "the Fermi level"}, "structure": {"cell": {"a": 11.989, "b": 4.064, "c": 6.859, "beta": 124.98}, "sites": [["Cu", "2a", 0, 0, 0], ["Cu", "4i", 0.1087, 0, 0.4454], ["Cu", "4i", 0.2579, 0, 0.2754], ["Al", "2d", 0, 0.5, 0.5], ["Al", "4i", 0.1558, 0, 0.85], ["Al", "4i", 0.3773, 0, 0.7591]], "relaxed_in": "r²SCAN", "starting_structure": "a measured one from the Crystallography Open Database"}, "ground_state": {"method": "r²SCAN", "program": "our DFT code", "energy_above_hull_meV_per_atom": 0, "magnetic_order": "none"}, "run_times": {"this_property": ["VASP, r²SCAN ground state with its core levels, 2 runs: 12 s (1 atom, 23×23×23 k-mesh) and 3.1 min (10 atoms, 672 k-points) on 16 vCPUs (AMD EPYC).", "VASP, r²SCAN ΔSCF core-level binding energy from a ground state and a core-hole run, 4 runs: from 77 s (27 atoms, 4×4×4 k-mesh) to 7.0 min (40 atoms, 48 k-points) on 16 vCPUs, summing to 19 min.", "Together these used 5.9 vCPU-hours.", "Its runs, timed or not, include those on its reference."]}}